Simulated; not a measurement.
{"material": "amorphous SiO₂/largely crystalline HfO₂ with an oxide layer of 75% La and 25% Zr", "family": "dipole layers between amorphous silica and largely crystalline hafnia", "design": {"dopant": "La", "codopant": "Zr", "share": 25}, "added_cations_1e14_per_cm2": {"La": 5.44, "Zr": 1.81}, "method": "Learned potentials made this structure. NEP89 quenched the two films, and PET-MAD relaxed them, and then, with every mass set to 25 u, melted the middle of the stack at 5000 K, held it at 3200 K for 4.5 ps, cooled it to 1400 K in 9 ps and then to 100 K, and relaxed it. r²SCAN at 500 eV (PAW, Γ point, dipole correction) then relaxed it for up to 12 steps, towards 0.12 eV/Å. Atoms tagged 0 stayed where the potentials put them, and those tagged 2 moved as one body. The undoped stacks' and crystalline oxides' values were calculated beforehand in the DFT code, with the same PAW files. A threshold shift is the vacuum step of a blank, which is the same stack with a layer of HfO₂, less this stack's.", "check_against_measurements": "This method missed its check: for six elements, differences between mean shifts were 0.32 V off, where 0.25 was allowed and predicting no change gives 0.44. That supports a large change's direction, and not its size. The other quantities are unchecked. No measured shift was compared for Zr.", "limits": "There is no silicon channel, gate metal or fixed charge, and the layer was put at the interface by hand. The potentials have no explicit long-range electrostatics. PET-MAD's energies favour large dipoles more than r²SCAN's do, so it probably exaggerates differences between layers. The slab's free faces can set its gap. The melt's height is fixed by an assumed volume for each oxide, which the added thickness mostly repeats.", "note": "This is one small glass. Its step scatters from glass to glass by 0.6 to 1.2 V, depending on the layer, so only the mean of many is a prediction. A state's shares are as the DFT code divides it among the atoms, and another division would give other shares.", "zero_of_the_shifts": "The blank only adds HfO₂ to HfO₂, which should shift nothing, yet its vacuum step lies 0.26 ± 0.05 V from that of the stack with no layer, for an unknown cause. So the zero of these shifts is unsure by about that much, and those from the blank were mostly more negative than the measured ones.", "threshold_shift_of_all_cells_V": {"mean": -0.582, "standard_error": 0.071, "cells": 128, "mean_from_the_stack_with_no_layer": -0.317}, "r2SCAN": {"vacuum_step_hafnia_less_silica_eV": -0.746, "slab_gap_eV": 4.088, "highest_filled_state_shares": {"O": 0.93, "Si": 0.01, "Hf": 0.03, "Zr": 0.01, "La": 0.03}, "lowest_empty_state_shares": {"O": 0.41, "Si": 0.0, "Hf": 0.53, "Zr": 0.01, "La": 0.05}, "threshold_shift_V": -0.623, "largest_force_left_eV_per_angstrom": 0.07, "dopants": {"La": {"effective_coordination_number": 6.03, "oxygen_bond_angstrom": 2.445, "share_of_its_oxygens_on_Si": 0.26, "share_of_its_oxygens_on_Hf": 0.74}, "Zr": {"effective_coordination_number": 6.17, "oxygen_bond_angstrom": 2.128, "share_of_its_oxygens_on_Si": 0.08, "share_of_its_oxygens_on_Hf": 0.77}}, "Si_O_Si_bridges": 42, "oxygens_on_one_Si": 11, "O_O_bonds": 0}, "structure_from_the_learned_potentials": {"cell_angstrom": [10.5, 10.5, 29.0], "elements": "O O Si O O O O Si Si O O Si O O O Si O O Si Si Si O O Si O O O Si O O Si Si O O O O O Si Si O O O Si Si O O Si O O Si O O O O O O O O O Si O Si Si O O O O Si Si O O Si Hf O O O Hf Hf O O O Hf O Hf O Hf Hf O O Hf Hf O O O O Hf O O O O Hf Hf O Hf Hf O O O O O O O O O Hf Hf Hf Hf O O O O O Hf O O Hf O O O O Hf O O O Hf Hf O O O Hf O O O O O Zr O O La Zr O O La O La O La O O La O O O La", "tags": "100010111010110001101101111100110011101101010001000101011110010100001000112212121111212222222122211212122112112211121222122111111112122211221221111111111111111111111", "positions_angstrom": [[9.729, 2.053, 10.735], [0.514, 7.755, 7.848], [7.578, 5.099, 5.887], [5.448, 2.96, 7.241], [0.375, 10.147, 10.732], [6.96, 9.418, 5.67], [0.154, 5.454, 12.388], [8.957, 2.8, 11.933], [2.614, 0.592, 9.205], [1.35, 4.02, 5.303], [2.237, 8.83, 12.268], [0.034, 3.964, 6.287], [1.27, 1.495, 9.168], [7.087, 9.258, 13.611], [3.249, 5.728, 5.533], [6.077, 6.374, 8.141], [7.47, 6.648, 5.313], [10.003, 6.1, 9.74], [10.394, 0.952, 9.823], [3.808, 7.034, 6.297], [6.104, 1.753, 11.993], [7.703, 1.844, 12.307], [5.039, 7.69, 5.468], [1.788, 10.271, 11.742], [8.609, 6.891, 11.854], [7.934, 10.067, 10.368], [6.144, 1.621, 10.292], [1.746, 5.173, 12.829], [6.71, 7.757, 7.574], [0.316, 5.029, 7.478], [7.0, 0.483, 9.557], [1.939, 7.986, 13.639], [4.504, 6.445, 7.671], [2.979, 3.756, 7.374], [9.812, 2.926, 13.267], [2.962, 0.245, 10.731], [8.637, 4.286, 11.324], [4.164, 3.02, 8.198], [9.441, 5.712, 11.22], [5.806, 8.322, 11.415], [4.05, 3.232, 5.05], [2.006, 5.872, 9.183], [5.555, 2.891, 5.635], [5.536, 6.73, 11.117], [9.461, 0.794, 8.481], [3.743, 1.508, 8.606], [9.966, 0.881, 6.951], [5.449, 0.335, 12.43], [0.534, 10.145, 6.639], [2.902, 4.169, 5.783], [2.411, 9.718, 8.378], [6.318, 6.315, 9.729], [6.595, 4.036, 5.123], [5.43, 3.032, 12.652], [0.008, 2.388, 6.675], [10.155, 3.522, 15.876], [4.557, 8.611, 13.679], [2.433, 4.53, 11.51], [2.523, 6.507, 13.261], [0.559, 6.25, 8.489], [9.084, 4.483, 5.721], [5.688, 9.245, 12.772], [1.488, 8.949, 7.293], [4.114, 4.026, 9.514], [8.576, 0.774, 6.141], [6.12, 1.372, 5.46], [6.996, 5.216, 7.422], [7.029, 0.372, 6.396], [3.136, 5.198, 10.16], [2.605, 8.134, 6.407], [6.599, 0.377, 8.02], [6.583, 7.89, 5.949], [1.759, 3.861, 16.367], [4.69, 7.236, 17.568], [6.463, 5.557, 23.942], [1.544, 0.309, 22.136], [6.833, 3.547, 19.143], [2.655, 9.056, 22.418], [5.256, 4.952, 19.252], [9.321, 3.807, 21.937], [0.442, 9.968, 17.956], [9.72, 4.832, 14.4], [9.785, 6.234, 15.662], [9.93, 3.417, 19.837], [4.021, 2.059, 23.906], [4.519, 0.424, 19.906], [0.068, 0.306, 23.523], [4.074, 0.31, 21.942], [9.269, 2.058, 23.897], [2.658, 2.059, 22.427], [7.905, 5.556, 22.414], [9.268, 5.562, 23.893], [6.464, 9.052, 23.942], [6.826, 1.914, 17.895], [1.212, 2.057, 23.95], [5.32, 0.303, 23.527], [4.071, 3.806, 21.943], [5.269, 6.296, 15.2], [2.473, 8.406, 15.155], [6.79, 3.804, 22.135], [1.435, 5.856, 18.774], [5.318, 7.304, 23.52], [7.743, 5.681, 20.176], [5.319, 3.805, 23.528], [7.907, 2.056, 22.42], [8.751, 3.732, 18.288], [2.809, 5.505, 20.202], [1.541, 3.807, 22.136], [8.957, 1.201, 16.497], [0.121, 1.583, 19.624], [9.318, 7.306, 21.931], [6.791, 0.305, 22.132], [0.014, 5.413, 20.21], [1.0, 3.958, 18.325], [5.811, 4.603, 13.94], [0.066, 3.807, 23.525], [7.981, 2.953, 16.397], [2.655, 5.558, 22.42], [1.211, 5.559, 23.944], [9.323, 0.31, 21.935], [5.883, 5.826, 12.394], [4.069, 7.304, 21.936], [6.464, 2.053, 23.946], [1.649, 0.312, 19.19], [8.108, 2.348, 20.317], [5.293, 2.344, 19.936], [3.714, 3.656, 19.758], [5.805, 9.584, 19.512], [2.782, 9.462, 20.248], [7.726, 4.315, 14.61], [3.601, 3.526, 17.739], [0.066, 7.306, 23.517], [8.24, 8.735, 20.198], [1.538, 7.307, 22.125], [4.021, 9.054, 23.892], [7.905, 9.055, 22.412], [4.476, 8.149, 15.625], [2.722, 1.966, 20.328], [6.789, 7.306, 22.125], [1.213, 9.053, 23.942], [9.202, 7.01, 19.899], [9.27, 9.057, 23.888], [4.019, 5.559, 23.898], [1.448, 4.397, 14.242], [2.449, 5.722, 16.977], [5.47, 9.824, 15.992], [4.734, 5.227, 16.963], [0.339, 8.013, 13.755], [9.33, 10.008, 14.53], [0.288, 1.329, 14.786], [7.534, 10.329, 15.485], [3.426, 0.566, 18.219], [2.197, 2.008, 15.957], [4.563, 1.631, 16.317], [0.061, 7.28, 18.442], [10.333, 8.351, 16.197], [6.728, 1.756, 15.258], [9.094, 9.017, 12.376], [4.419, 3.91, 15.282], [3.992, 6.458, 10.686], [5.452, 7.373, 19.775], [1.374, 0.748, 12.894], [8.179, 9.184, 16.987], [6.525, 4.32, 17.149], [8.563, 0.231, 18.804]]}, "structure_after_r2SCAN": {"cell_angstrom": [10.5, 10.5, 29.0], "elements": "O O Si O O O O Si Si O O Si O O O Si O O Si Si Si O O Si O O O Si O O Si Si O O O O O Si Si O O O Si Si O O Si O O Si O O O O O O O O O Si O Si Si O O O O Si Si O O Si Hf O O O Hf Hf O O O Hf O Hf O Hf Hf O O Hf Hf O O O O Hf O O O O Hf Hf O Hf Hf O O O O O O O O O Hf Hf Hf Hf O O O O O Hf O O Hf O O O O Hf O O O Hf Hf O O O Hf O O O O O Zr O O La Zr O O La O La O La O O La O O O La", "tags": "100010111010110001101101111100110011101101010001000101011110010100001000112212121111212222222122211212122112112211121222122111111112122211221221111111111111111111111", "positions_angstrom": [[9.662, 2.155, 10.654], [0.514, 7.755, 7.848], [7.578, 5.099, 5.887], [5.448, 2.96, 7.241], [0.296, 10.251, 10.745], [6.96, 9.418, 5.67], [0.052, 5.476, 12.24], [8.826, 2.882, 11.826], [2.595, 0.604, 9.202], [1.35, 4.02, 5.303], [2.015, 8.818, 12.162], [0.034, 3.964, 6.287], [1.265, 1.534, 9.152], [6.919, 9.309, 13.477], [3.249, 5.728, 5.533], [6.077, 6.374, 8.141], [7.47, 6.648, 5.313], [9.931, 6.144, 9.664], [10.372, 1.035, 9.806], [3.808, 7.034, 6.297], [5.958, 1.862, 11.909], [7.563, 1.943, 12.193], [5.039, 7.69, 5.468], [1.709, 10.325, 11.739], [8.482, 6.902, 11.779], [7.847, 10.161, 10.381], [6.028, 1.718, 10.205], [1.616, 5.188, 12.738], [6.71, 7.757, 7.574], [0.316, 5.029, 7.478], [6.904, 0.55, 9.561], [1.751, 7.985, 13.538], [4.504, 6.445, 7.671], [2.979, 3.756, 7.374], [9.66, 3.016, 13.166], [2.905, 0.261, 10.734], [8.496, 4.342, 11.174], [4.164, 3.02, 8.198], [9.327, 5.749, 11.117], [5.692, 8.414, 11.258], [4.05, 3.232, 5.05], [1.985, 5.864, 9.174], [5.555, 2.891, 5.635], [5.468, 6.799, 11.059], [9.461, 0.794, 8.481], [3.743, 1.508, 8.606], [9.966, 0.881, 6.951], [5.319, 0.426, 12.31], [0.534, 10.145, 6.639], [2.902, 4.169, 5.783], [2.411, 9.718, 8.378], [6.296, 6.315, 9.723], [6.595, 4.036, 5.123], [5.266, 3.143, 12.533], [0.008, 2.388, 6.675], [9.942, 3.606, 15.738], [4.377, 8.685, 13.487], [2.379, 4.52, 11.473], [2.387, 6.529, 13.167], [0.559, 6.25, 8.489], [9.084, 4.483, 5.721], [5.535, 9.326, 12.624], [1.488, 8.949, 7.293], [4.106, 4.03, 9.507], [8.576, 0.774, 6.141], [6.12, 1.372, 5.46], [6.996, 5.216, 7.422], [7.029, 0.372, 6.396], [3.11, 5.189, 10.148], [2.605, 8.134, 6.407], [6.599, 0.377, 8.02], [6.583, 7.89, 5.949], [1.546, 3.972, 16.242], [4.454, 7.383, 17.378], [6.155, 5.707, 23.727], [1.236, 0.459, 21.921], [6.53, 3.649, 18.915], [2.347, 9.206, 22.203], [4.973, 5.08, 19.015], [9.013, 3.957, 21.723], [0.234, 10.162, 17.614], [9.538, 4.943, 14.279], [9.565, 6.275, 15.612], [9.642, 3.553, 19.626], [3.713, 2.209, 23.691], [4.226, 0.556, 19.708], [-0.239, 0.456, 23.308], [3.766, 0.46, 21.727], [8.962, 2.209, 23.682], [2.35, 2.209, 22.212], [7.597, 5.706, 22.199], [8.96, 5.712, 23.678], [6.157, 9.202, 23.728], [6.566, 1.989, 17.704], [0.904, 2.207, 23.735], [5.012, 0.453, 23.312], [3.764, 3.956, 21.728], [5.098, 6.413, 15.067], [2.295, 8.473, 15.016], [6.482, 3.954, 21.92], [1.141, 6.015, 18.608], [5.01, 7.454, 23.306], [7.42, 5.843, 19.963], [5.011, 3.955, 23.313], [7.599, 2.206, 22.205], [8.461, 3.874, 18.081], [2.53, 5.666, 20.004], [1.233, 3.957, 21.922], [8.686, 1.301, 16.308], [-0.184, 1.71, 19.368], [9.011, 7.456, 21.716], [6.483, 0.455, 21.918], [-0.307, 5.56, 20.002], [0.748, 4.092, 18.192], [5.623, 4.702, 13.863], [-0.242, 3.957, 23.311], [7.762, 3.073, 16.201], [2.347, 5.708, 22.205], [0.903, 5.709, 23.729], [9.015, 0.46, 21.72], [5.812, 5.952, 12.367], [3.761, 7.454, 21.721], [6.156, 2.203, 23.732], [1.385, 0.481, 18.908], [7.813, 2.496, 20.104], [4.986, 2.484, 19.722], [3.414, 3.801, 19.556], [5.508, 9.717, 19.338], [2.465, 9.638, 20.02], [7.554, 4.428, 14.463], [3.329, 3.655, 17.547], [-0.242, 7.456, 23.303], [7.926, 8.875, 19.996], [1.23, 7.457, 21.911], [3.713, 9.205, 23.678], [7.597, 9.206, 22.197], [4.301, 8.272, 15.452], [2.412, 2.121, 20.104], [6.481, 7.456, 21.91], [0.905, 9.204, 23.728], [8.896, 7.163, 19.694], [8.962, 9.207, 23.673], [3.712, 5.709, 23.683], [1.26, 4.458, 14.148], [2.196, 5.866, 16.85], [5.263, 9.963, 15.787], [4.452, 5.366, 16.794], [0.151, 7.943, 13.661], [9.163, 10.077, 14.376], [0.101, 1.408, 14.708], [7.32, 10.442, 15.302], [3.19, 0.712, 18.0], [1.962, 2.114, 15.859], [4.359, 1.772, 16.125], [-0.178, 7.499, 18.323], [10.098, 8.435, 16.047], [6.505, 1.889, 15.037], [8.965, 9.036, 12.281], [4.111, 4.069, 15.102], [3.938, 6.477, 10.634], [5.19, 7.498, 19.588], [1.39, 0.788, 12.928], [7.927, 9.274, 16.793], [6.21, 4.352, 16.904], [8.274, 0.372, 18.618]]}, "run_times": ["melt and quench of 2 cells with the learned potential PET-MAD, 64 runs (165 atoms): 2,070 to 5,464 s each on 4 vCPUs (AMD EPYC, Intel Xeon).", "r²SCAN relaxation, 128 runs (165 atoms): 116 to 907 s each on 16 vCPUs (AMD EPYC, Intel Xeon).", "HSE06 single point, 4 runs (165 atoms): 551 to 879 s each on 16 vCPUs (AMD EPYC, Intel Xeon)."]}